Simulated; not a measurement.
{"formula": "PdV2Se6", "space_group": "C2/m", "property": "Bader charges", "method": {"name": "r²SCAN+rVV10, with Bader's analysis of the density", "program": "our DFT code", "known_error": "In our tests on over 100 crystals, our DFT code's and VASP's mean charges of an element differed by 0.01 e in the median, and by about 0.3 e at most, in perchlorates, where our DFT code's match a calculation with all the electrons."}, "notes": ["Sites are numbered by element in the order of the structure's list, and are given only where an element's atoms differ by 0.05 e or more.", "A Bader charge is not an oxidation state: in a salt it's usually smaller, and in an alloy it also counts how the atoms share the space.", "Our own script averages the atoms' charges, and gives any maximum of the density on a bond between two like atoms of a non-metal or metalloid to those atoms.", "Electrons between the atoms, as in an electride, count as an atom's unless the density has a maximum there."], "values": {"mean_charges_e": {"Pd": 0.13, "V": 1.39, "Se": -0.49}, "charges_of_unlike_sites_e": {"Se1": -0.47, "Se2": -0.47, "Se3": -0.52}, "mean_basin_volumes_Å3": {"Pd": 17.9, "V": 9.3, "Se": 24.3}}, "structure": {"cell": {"a": 12.412, "b": 3.212, "c": 10.173, "beta": 115.81}, "sites": [["Pd", "2a", 0, 0, 0], ["V", "4i", 0.3235, 0, 0.7085], ["Se", "4i", 0.0094, 0, 0.2457], ["Se", "4i", 0.218, 0, 0.132], ["Se", "4i", 0.3345, 0, 0.4569]], "relaxed_in": "r²SCAN+rVV10", "starting_structure": "a calculated one, made by putting other elements into a structure from the Materials Project or the Crystallography Open Database and relaxing it with the learned potential PET-OMat"}, "ground_state": {"method": "r²SCAN+rVV10", "program": "our DFT code", "energy_above_hull_meV_per_atom": 51, "magnetic_order": "none"}, "run_times": {"this_property": ["Our DFT code, r²SCAN+rVV10 single point with Bader charges (9 atoms, 480 k-points): 16 s on 16 vCPUs (AMD EPYC)."]}}